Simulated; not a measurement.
{"formula": "BaPt4Ge", "space_group": "C2/m", "property": "orbital make-up of the electronic states", "method": {"name": "r²SCAN, with Löwdin's projections of the states", "program": "our DFT code", "known_error": "In our tests on 61 crystals, our DFT code and VASP agreed within 0.05 eV on a centre and 1 point on a share nine times in ten, but another choice of orbitals often changes a share by 10 to 60% of itself, and typically moves a centre by 0.1 eV, or by 0.3 for an early metal's d and 0.7 for a metal's p."}, "notes": ["Our DFT code projects the states on free atoms' orbitals, made orthogonal by Löwdin's method, and our own script averages over energy, so counts and shares are approximate.", "A shell's centre is the mean energy of the middle 80% of its filled states, over all its element's atoms, and its marks are the means around their 10% and 90% points. Its count includes its share of the bonds, so a formally empty shell has one too.", "Energies are from the Fermi level, and states are counted down to −12 eV, or −17 for Ba 5p, Ge 4s and Ge 4p. A shell may have gaps between its marks, so its centre is a mean and needn't be a level. Weight in a distant band can pull a mark far out, and the centre too.", "Densities of states are of both spins, and are converged to about 5%, except beside narrow peaks and in dips. Those at the Fermi level are averaged over about 0.1 eV, so beside a steep edge they take in its tail.", "The rest of the states lies in shells that aren't named, such as most elements' outer s, or in no orbital, as between the atoms. Most metals' empty p shells aren't projected on, so their neighbours' counts and shares take in part of that weight.", "The empty d shell of Ba is projected on for the shares, and not for the counts.", "The d shell of Ba is wide enough to take in part of the neighbours' states, so its weight at the Fermi level can be too high.", "These states are calculated without spin–orbit coupling, which would split Ba 5p and Pt 5d."], "values": {"filled_shells": {"Ba 5p": {"electrons_per_atom": 6.0, "centre_eV": -12.88, "lower_mark_eV": -13.1, "upper_mark_eV": -11.3}, "Pt 5d": {"electrons_per_atom": 9.1, "centre_eV": -3.0, "lower_mark_eV": -5.2, "upper_mark_eV": -0.9}, "Ge 4s": {"electrons_per_atom": 1.5, "centre_eV": -8.99, "lower_mark_eV": -10.6, "upper_mark_eV": -1.9}, "Ge 4p": {"electrons_per_atom": 2.7, "centre_eV": -4.31, "lower_mark_eV": -6.6, "upper_mark_eV": -1.2}}, "states_at_the_fermi_level_per_eV_per_atom": 0.33, "mean_states_per_eV_per_atom_in_ranges_from_the_fermi_level": {"−1.5 to 0 eV": 0.93, "−0.3 to 0 eV": 0.45, "0 to 0.3 eV": 0.42, "0 to 1.5 eV": 0.41}, "shares_at_the_fermi_level_percent": {"Pt 5d": 62, "Ge 4p": 11, "Ba 5d": 8, "Ge 4s": 3, "the rest": 16}, "states_at_the_fermi_level_per_eV_per_atom_of_its_element": {"Ba 5d": 0.16, "Pt 5d": 0.31, "Ge 4s": 0.066, "Ge 4p": 0.21}}, "structure": {"cell": {"a": 10.226, "b": 7.149, "c": 7.037, "beta": 110.16}, "sites": [["Ba", "4i", 0.1628, 0, 0.7682], ["Pt", "4g", 0, 0.2518, 0], ["Pt", "4i", 0.2018, 0, 0.2601], ["Pt", "8j", 0.1158, 0.3048, 0.4119], ["Ge", "4i", 0.4242, 0, 0.204]], "relaxed_in": "r²SCAN", "starting_structure": "a calculated one from the Alexandria database"}, "ground_state": {"method": "r²SCAN", "program": "our DFT code", "energy_above_hull_meV_per_atom": 101, "magnetic_order": "none"}, "notes_on_the_results": {"notes": ["Within 1.5 eV of the Fermi level the density of states, per eV and atom and averaged over about 0.1 eV, is highest (1.32) at −1.30 eV. Within 1.5 eV of the Fermi level it is lowest (0.29) at +0.55 eV."]}, "run_times": {"this_property": ["Our DFT code, r²SCAN single point with density of states, 2 runs (12 atoms, 6×6×6 k-mesh, 1,440-point k-mesh for the density of states): 90 s to 2.0 min each on 16 vCPUs (Intel Xeon).", "Of these, the runs added for the analysis of the shells (methods run: r²SCAN) used 24 vCPU-minutes.", "Of these, the runs added for the analysis of the Fermi level (methods run: r²SCAN) used 32 vCPU-minutes.", "A calculation may also rest on runs that weren't added for it."]}}